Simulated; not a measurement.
{"kind": "a ferroelectric domain wall's energy and its barrier to moving", "material": "ZrO₂", "phase": "the polar orthorhombic phase (Pca2₁), with its long axis a, its polar and spacer layers of oxygen stacked along b, and its polar axis c. Its non-polar parent is taken as the cubic fluorite", "condition": "on its own relaxed lattice", "wall": "head-to-tail 90° wall on (101), a twin that exchanges a and c, by the operation (c,−b,a)", "domains": "B is A under the operation (c,−b,a) about a cation's site of the cubic fluorite. The tetragonal pattern is the oxygen columns' alternating shift along a.", "route": "As the wall moves, each oxygen stays within its own tetrahedron of cations.", "method": "Plane-wave PAW DFT at 0 K, with no applied field and no zero-point energy, in our DFT code, whose builds are named with the runs below. The main method is r²SCAN+rVV10, on whose forces the structures were relaxed. The periodic cell has 180 sites and two walls, and is 55 Å long. Its first two vectors are the single domain's, and its third was free. The two domains were joined at a plane and relaxed, from 1 start. The learned potential PET-MAD then relaxed 15 shaken or shifted copies of one wall, and DFT tried 1 of the other forms that it found. The step is a climbing elastic band of 7 images, on which one wall moves by 3.66 Å to its next like place, everywhere at once. PET-MAD relaxed 6 starting paths, and DFT 1 of them, with steps that the potential proposed. For those starts and steps, a rough term for long-range electric fields was added to the potential. All that was done again in r²SCAN and PBEsol, each from its own relaxed crystal. The values in LDA and HSE06 are single points on the main method's structures, stretched to each one's own lattice, which tend to agree better than separate relaxations would. Our DFT code's energies are on a 3×4×1 k-mesh through Γ, where the relaxations had it shifted, at a cutoff of 540 eV (510 in HSE06). Its search for lower electronic states was on for each of those points, which were closed shells, without spin. A real wall moves far more easily, by small nuclei and with the help of heat.", "numerical_checks": "In a few early wurtzites and PbTiO₃, VASP's wall energies and barriers on the same structures lay within 3% of these. In 19 walls a search three times as wide changed no energy by over 0.1%, and lowered no barrier by over 3.4 mJ/m² (7%). In short cells of 17 wurtzites and PbTiO₃ the RPA's wall energies lay 3 to 14% over r²SCAN's, and its barriers within 9%. In AgI, CuI and CuBr its energies were 25 to 290% higher, and its barriers up to 41%. In nine fluorites its energies lay within 3%, but for the Pbca wall's, which were about 10 mJ/m² (35 to 71%) lower, and its barriers were up to 54% higher. In longer cells GaN's values moved by under 1%, and the energy and barrier of PbTiO₃'s 90° wall by 1.5 and 11%.", "series": ["Domain walls in ZrO₂, on its own relaxed lattice, changing the wall", "The head-to-tail 90° wall on (101), a twin that exchanges a and c, by the operation (c,−b,a), moving so that each oxygen stays within its own tetrahedron of cations, in crystals of the fluorite family on their own lattices, changing the crystal"], "lab_check": "No measured wall energy, barrier or binding energy was found for HfO₂ or ZrO₂, so these values are unchecked. Of the first twelve 180° walls calculated in Hf₀.₅Zr₀.₅O₂, the main method's lowest is the one that is locally Pbca, which is the one that has been imaged (PMC8814215). That is a weak test, since earlier calculations agree. A preprint's line scans find more La at two of HfO₂'s walls than in the domains (arXiv:2603.15041), and our mark, set beforehand, was that La paired with a vacancy binds by over 0.05 eV at more than half of the walls. It does so at four of the six that were calculated, one of them by only 0.07 eV, and the other two give no binding, since the vacancy hops. That too is weak, as it tests only a sign, and our rule for telling a hop was settled after those runs.", "wall_energy_mJ_per_m2": {"r²SCAN+rVV10": 582.2, "r²SCAN": 558.2, "PBEsol": 538.6, "LDA": 561.3, "HSE06": 548.4}, "barrier_to_one_step_mJ_per_m2": {"r²SCAN+rVV10": 41.6, "r²SCAN": 37.9, "PBEsol": 42.1, "LDA": 40.1, "HSE06": 32.6}, "agreement": "The methods agree on the sign of the wall's energy, and span 7% of the largest value. The methods agree on the sign of the barrier, and span 23% of the largest value.", "frame": "The wall lies in the xy plane, with the domain A above it and B below, and a step moves it upwards, so that B grows. From the non-polar parent, A's cations are shifted against its anions towards +x, and B's towards −x, and at a 90° wall both towards +z as well. A row is a line of atoms along x.", "in_r²SCAN+rVV10": {"single_domain": {"lattice_Å": {"a": 5.271, "b": 5.06, "c": 5.083}, "change_of_polarisation_as_the_wall_passes_by_Berry_phases_µC_per_cm2": 74.6}, "expansion_across_the_wall_pm": 3, "offset_of_A's_cation_lattice_from_B's_along_x_and_y_pm": [28, 17], "rows_across_the_wall": {"columns": "element, height above the wall (Å), shift along x (Å) from the middle of its four cations in the cubic parent", "rows": ["O -7.5 0.008", "O -7.5 0.376", "O -5.7 0.012", "O -5.7 0.361", "O -3.9 0.018", "O -3.9 0.328", "O -2.0 0.048", "O -2.0 0.284", "O -0.2 -0.050", "O -0.2 0.286", "O 1.6 -0.189", "O 1.6 0.052", "O 3.5 -0.330", "O 3.5 -0.012", "O 5.3 -0.365", "O 5.3 -0.013", "O 7.1 -0.380", "O 7.1 -0.008", "O 9.0 -0.385", "O 9.0 -0.008"]}, "bonds_and_charges": {"about": "An ion's neighbours are the counter-ions within 1.27 times the mean of its three shortest bonds.", "in_a_domain": {"Zr": {"ions_by_number_of_neighbours": {"7": 4}, "shortest_mean_longest_bond_Å": [2.036, 2.16, 2.253], "least_and_most_Bader_charge": [2.69, 2.69]}, "O": {"least_and_most_Bader_charge": [-1.35, -1.34]}}, "within_2.9_Å_of_the_wall": {"Zr": {"ions_by_number_of_neighbours": {"7": 6}, "shortest_mean_longest_bond_Å": [2.015, 2.166, 2.422], "least_and_most_Bader_charge": [2.68, 2.69]}, "O": {"least_and_most_Bader_charge": [-1.38, -1.28]}}, "the_same_at_the_top_of_the_step": {"Zr": {"ions_by_number_of_neighbours": {"7": 6}, "shortest_mean_longest_bond_Å": [1.999, 2.172, 2.598], "least_and_most_Bader_charge": [2.68, 2.7]}, "O": {"least_and_most_Bader_charge": [-1.38, -1.3]}}}, "step": {"wall's_area_in_the_cell_Å2": 37.1, "images'_energies_meV": [0, 19, 58, 89, 96, 71, 63, 26, 0], "share_of_the_step's_dipole_by_formal_charges": [0.0, 0.08, 0.18, 0.27, 0.35, 0.54, 0.72, 0.88, 1.0], "furthest_move": "O, by 0.97 Å", "field_that_would_tilt_every_image_below_the_start_to_first_order_MV_per_cm": 5.2}}, "in_r²SCAN": {"lattice_Å": {"a": 5.286, "b": 5.072, "c": 5.097}, "change_of_polarisation_as_the_wall_passes_by_Berry_phases_µC_per_cm2": 71.6}, "in_PBEsol": {"lattice_Å": {"a": 5.256, "b": 5.05, "c": 5.07}, "change_of_polarisation_as_the_wall_passes_by_Berry_phases_µC_per_cm2": 75.6}, "band_edges": {"about": "On the k-mesh, with the potentials lined up in the middles of the domains. The twins' steps in the potential leave a field in each domain, which moves the edges too.", "r²SCAN+rVV10": {"gap_of_a_single_domain_eV": 4.397, "gap_of_the_cell_with_walls_eV": 4.087, "shifts_of_its_valence_and_conduction_edges_eV": [0.24, -0.07], "rise_of_an_electron's_potential_energy_from_B_to_A_eV": 0.22}, "HSE06": {"gap_of_a_single_domain_eV": 5.521, "gap_of_the_cell_with_walls_eV": 5.213, "shifts_of_its_valence_and_conduction_edges_eV": [0.25, -0.06], "rise_of_an_electron's_potential_energy_from_B_to_A_eV": 0.24}}, "structure_in_r²SCAN+rVV10": {"about": "The atoms within 5.5 Å of the plane where the domains were joined, in Å.", "cell": [[7.323, 0.0, 0.0], [0.0, 5.06, 0.0], [3.528, 0.0, 54.951]], "atoms": ["Zr 5.215 -0.020 -4.473", "Zr 1.360 0.019 -4.693", "O 3.994 3.411 -4.560", "O 3.235 1.010 -4.720", "O 6.888 3.996 -5.318", "O 7.026 1.341 -4.519", "Zr 3.239 2.404 -2.839", "Zr 7.089 2.381 -2.663", "O 5.759 3.945 -2.712", "O 5.037 1.337 -2.834", "O 1.465 3.492 -3.391", "O 1.717 1.032 -2.765", "Zr 1.579 -0.011 -0.843", "Zr 5.141 0.128 -1.019", "O 7.641 3.340 -0.908", "O 7.085 0.761 -1.388", "O 3.433 3.827 -1.300", "O 3.318 1.283 -0.814", "Zr 7.211 2.682 1.014", "Zr 3.708 2.648 0.793", "O 9.266 3.780 0.893", "O 8.524 1.119 0.901", "O 5.280 4.134 0.846", "O 5.541 1.750 0.243", "Zr 5.328 0.004 2.845", "Zr 9.236 -0.001 2.637", "O 3.552 3.718 2.831", "O 3.686 1.067 2.042", "O 7.301 4.089 2.600", "O 6.532 1.658 2.786", "Zr 3.451 2.691 4.675", "Zr 7.338 2.689 4.460", "O 5.471 3.698 4.489", "O 4.608 1.016 4.610", "O 8.952 4.085 4.622", "O 9.110 1.710 3.770"]}, "run_times": ["r²SCAN+rVV10 relaxation of the unit cell in our DFT code, with starts or steps proposed by the learned potential PET-MAD, and its Berry phases (12 atoms): 42 s on 8 vCPUs (AMD EPYC).", "r²SCAN+rVV10 relaxations and elastic bands of a clean wall in our DFT code, with starts or steps proposed by the learned potential PET-MAD (180 atoms): 5,383 s on 16 vCPUs (AMD EPYC).", "r²SCAN+rVV10 single points in our DFT code, with a search for lower electronic states (180 atoms): 986 s on 16 vCPUs (AMD EPYC).", "LDA relaxation of the unit cell in our DFT code, with starts or steps proposed by the learned potential PET-MAD, and its Berry phases (12 atoms): 42 s on 8 vCPUs (AMD EPYC).", "LDA single points in our DFT code, with a search for lower electronic states (180 atoms): 256 s on 16 vCPUs (AMD EPYC).", "HSE06 relaxation of the unit cell in our DFT code, with starts or steps proposed by the learned potential PET-MAD (12 atoms): 51 s on 8 vCPUs (AMD EPYC).", "HSE06 single points in our DFT code, with a search for lower electronic states (180 atoms): 145 s on one H200.", "r²SCAN relaxation of the unit cell in our DFT code, with starts or steps proposed by the learned potential PET-MAD, and its Berry phases (12 atoms): 49 s on 8 vCPUs (AMD EPYC).", "r²SCAN relaxations and elastic bands of a clean wall in our DFT code, with starts or steps proposed by the learned potential PET-MAD (180 atoms): 4,555 s on 16 vCPUs (AMD EPYC).", "r²SCAN single points in our DFT code, with a search for lower electronic states (180 atoms): 839 s on 16 vCPUs (AMD EPYC).", "PBEsol relaxation of the unit cell in our DFT code, with starts or steps proposed by the learned potential PET-MAD, and its Berry phases (12 atoms): 51 s on 8 vCPUs (AMD EPYC).", "PBEsol relaxations and elastic bands of a clean wall in our DFT code, with starts or steps proposed by the learned potential PET-MAD (180 atoms): 5,971 s on 16 vCPUs (Intel Xeon).", "PBEsol single points in our DFT code, with a search for lower electronic states (180 atoms): 362 s on 16 vCPUs (AMD EPYC)."]}